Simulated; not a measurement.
{"formula": "La6Mg23As", "space_group": "Fm-3m", "property": "electric field gradients and quadrupole couplings", "method": {"name": "r²SCAN", "program": "dft", "known_error": "In our tests on 74 crystals, 83 quadrupole couplings of various elements lay typically 10% from the measured ones, and within 25% four times in five, though small ones can be far off."}, "caution": "Some of these results are doubtful; see the notes after them.", "values": {"sites": null}, "structure": {"cell": {"a": 14.652}, "sites": [["La", "24e", 0.2935, 0, 0], ["Mg", "4a", 0, 0, 0], ["Mg", "24d", 0, 0.25, 0.25], ["Mg", "32f", 0.1226, 0.1226, 0.1226], ["Mg", "32f", 0.3272, 0.3272, 0.3272], ["As", "4b", 0.5, 0.5, 0.5]], "relaxed_in": "r²SCAN", "starting_structure": "a guess, made by putting other elements into another crystal's structure, and relaxing or resizing it with learned potentials"}, "ground_state": {"method": "r²SCAN", "program": "dft", "energy_above_hull_meV_per_atom": 0, "magnetic_order": "none"}, "notes_on_the_results": {"notes": ["The gradients are for atoms at rest. Vzz is the tensor's principal value of largest size, in 10²¹ V/m², and η its asymmetry. C_Q is the size of eQVzz/h, for ¹³⁹La, which has spin 7/2 and Q = +206 mb (Stone, IAEA, INDC(NDS)-0833, 2021). A site's number counts its element's sites in the structure's order. None is given as a value, since a gradient at La didn't settle.", "The gradient at La didn't settle, since its Vzz of about +0.32 changes by 0.09 on a coarser mesh of k-points.", "Vzz at other sites: Mg1 0 by symmetry, Mg2 −0.38, Mg3 −0.27, Mg4 −0.01, As 0 by symmetry.", "At another element's site that isn't called unsure, a coarser mesh of k-points may change the gradient by up to a quarter, or by 0.04 × 10²¹ V/m² where it is small."]}, "run_times": {"this_property": ["r²SCAN single point with electric field gradients (30 atoms, 5×5×5 k-mesh): 14 s on 16 vCPUs (Intel Xeon).", "r²SCAN single point with electric field gradients (30 atoms, 4×4×4 k-mesh): 48 s on 4 vCPUs (Intel Xeon).", "Together these used 6.9 vCPU-minutes."]}}